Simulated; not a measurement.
{"formula": "FeGeF6", "space_group": "P-1", "property": "magnetic ordering temperature, exchange couplings and magnons", "method": {"name": "r²SCAN+U (U = 2.5 eV on Fe) fit to collinear orders' energies, with a classical Monte Carlo", "program": "The DFT code and UppASD 6.0.2", "known_error": "On oxides and fluorides with a U it was mostly too low, and came within a quarter of the measured ordering temperature for 7 of 9 in our first test but only 1 of 11 in a second, where it gave 0.1 to 2 times the measured one, and it was far too high for a ferromagnetic iodide."}, "notes": ["The couplings are from the energies of collinear orders, with the relaxed crystal held. 20 runs were made, in cells of up to 32 atoms. The k-meshes have 24 to 60 points.", "The Curie–Weiss temperature is much rougher than an ordering temperature, and can have the wrong sign where couplings compete.", "A coupling's neighbours are the number of such pairs that an atom of its first site has, on average.", "With the same couplings, quantum spins S would have mean-field and Curie–Weiss temperatures (S + 1)/S times as large as these classical ones.", "With a U the couplings and magnons may still be too strong. Classical spins order too low, which can hide that in the temperature.", "The remaining notes are on the crystal's structure and ground state.", "In our tests on five chlorides and bromides, the gap in r²SCAN with a U was up to 1.5 eV too narrow. We have tested no fluoride, whose gap may be several eV too narrow.", "r²SCAN+U can choose the wrong magnetic order, or give one to a crystal that really has none."], "caution": "Some of these results are doubtful; see the notes after them.", "structure": {"cell": {"a": 4.952, "b": 4.975, "c": 5.347, "alpha": 62.94, "beta": 62.58, "gamma": 61.02}, "sites": [["Fe", "1a", 0, 0, 0], ["Ge", "1h", 0.5, 0.5, 0.5], ["F", "2i", 0.1418, 0.391, 0.7349], ["F", "2i", 0.267, 0.852, 0.276], ["F", "2i", 0.4024, 0.7268, 0.731]], "relaxed_in": "r²SCAN+U (U = 2.5 eV on Fe)", "starting_structure": "a calculated one from the Alexandria database"}, "values": {"neel_temperature_K": 2.2, "mean_field_temperature_K": 4.1, "curie_weiss_temperature_K": -6.1, "model_keeps_the_order": true, "magnon_bandwidth_meV": 0.69, "fastest_magnon_speed_km_per_s": 0.42, "mean_spins_with_what_they_induce_μB": {"Fe": 4.0}, "chief_couplings": [{"pair": "Fe–Fe", "distance_Å": 4.95, "neighbours": 2, "spins": "opposed", "J_meV": -0.13}, {"pair": "Fe–Fe", "distance_Å": 4.98, "neighbours": 2, "spins": "opposed", "J_meV": -0.04}, {"pair": "Fe–Fe", "distance_Å": 5.04, "neighbours": 2, "spins": "parallel", "J_meV": -0.03}, {"pair": "Fe–Fe", "distance_Å": 5.35, "neighbours": 2, "spins": "opposed", "J_meV": -0.17}, {"pair": "Fe–Fe", "distance_Å": 5.35, "neighbours": 2, "spins": "parallel", "J_meV": -0.12}, {"pair": "Fe–Fe", "distance_Å": 5.4, "neighbours": 2, "spins": "opposed", "J_meV": -0.32}, {"pair": "Fe–Fe", "distance_Å": 7.29, "neighbours": 2, "spins": "parallel", "J_meV": 0.02}]}, "ground_state": {"method": "r²SCAN+U", "program": "dft", "energy_above_hull_meV_per_atom": 0, "magnetic_order": "antiferromagnetic"}, "notes_on_the_results": {"notes": ["They are fitted to E = −Σ J e·e over pairs of unit vectors, so a positive J favours parallel spins. There are 7 couplings, out to 7.3 Å, which take in those of longer bonds. The fit misses the energies by 0.01 meV per spin, where those energies span 1.3 meV per spin.", "All of one atom's couplings add up to: Fe +1.07 meV. In such a sum each counts as positive where it favours this order. In the model, parallel spins lie 1.3 meV per spin above this order, with the structure held.", "Cooled in UppASD, the model ends in a spiral or canted state, under 0.01 meV per spin below this order. That gain is only 0.2% of the cooled state's energy. In that state the Fe–Fe pairs at 5.35 Å that are parallel in this order have a mean cosine of +0.77, and the Fe–Fe pairs at 5.35 Å that are opposed in this order have a mean cosine of −0.94. That is so near to this order that it counts as the same.", "The magnons are from linear spin-wave theory without anisotropy. The long waves' speed in the slowest direction couldn't be settled."]}, "run_times": {"this_property": ["r²SCAN+U single point, 20 runs (spin-polarised): from 5 s (16 atoms, 60 k-points) to 24 s (32 atoms, 24 k-points) on 16 vCPUs, summing to 4.2 min.", "UppASD, classical Heisenberg Monte Carlo temperature scan with the model's ground state and spin waves (2 spins and 14 couplings per cell, supercells of some thousands of spins): 8.3 min on 16 vCPUs (AMD EPYC).", "Together these used 3.3 vCPU-hours."]}}